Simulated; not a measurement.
{"formula": "CsRb2Tl3F6", "space_group": "C2/m", "property": "relaxed structure and formation energy", "method": {"name": "r²SCAN", "program": "our DFT code", "known_error": "On oxides and halides in our tests, it missed measured formation enthalpies by 0.07 eV per atom and volumes by 1% on average. Its competing phases and elements may have used any of our builds. Put on one zero, their energies agreed within 0.13 meV per atom in nine of ten, but about one magnetic run in fifty ended in another state."}, "notes": ["A learned potential took the relaxation's first steps, and DFT finished it. No distortion of lower symmetry was looked for, except any that an order of spins or orbitals brings, so the crystal may be unstable against one.", "The values with spin–orbit coupling rest on a further run, with no atom moved. All the others leave it out. In our tests on six compounds, our DFT code and VASP differed by 0.01 eV per atom on average in the coupling's effect on the formation energy.", "The hull is built from a list of measured and predicted phases of these elements, in the same method. Most of those were relaxed by a learned potential and then loosely by DFT, which in a few left the potential's cell as it was.", "Without spin–orbit coupling, which lowers free atoms of Tl, Pb, Bi and Po, the cohesive energy is too high.", "A label such as Tl1 counts that element's sites, in the structure's order.", "The formation energy is relative to bcc Cs, bcc Rb, hcp Tl and F₂ molecules.", "Our list of phases has no other structure of this formula, so none was compared.", "Without spin–orbit coupling, the gap in r²SCAN of a halide of Tl or Pb is typically about 10% too narrow.", "With spin–orbit coupling a gap in r²SCAN is usually too narrow, so it needn't be nearer the real one than the gap without."], "values": {"formation_energy_eV_per_atom": -2.341, "energy_above_hull_meV_per_atom": 34, "cohesive_energy_eV_per_atom": 3.48, "band_gap_eV": 3.83, "gap_is_direct": false, "least_direct_gap_eV": 3.95, "density_g_per_cm3": 6.24, "volume_Å3_per_atom": 22.88, "magnetic_order": "none", "formation_energy_with_spin_orbit_eV_per_atom": -2.296, "band_gap_with_spin_orbit_eV": 3.68, "least_direct_gap_with_spin_orbit_eV": 3.75, "dimensions_of_bonding": 3, "is_polar": false, "nearest_neighbours_Å": {"Tl–F": 2.55, "Rb–F": 2.73, "Cs–F": 2.92}, "neighbours": {"Cs": "6 F (4 at 2.92 and 2 at 3.10 Å) [CsF₆ octahedron, angles 85 to 95°]", "Rb": "6 F at 2.73 to 2.85 Å [RbF₆ octahedron, angles 83 to 95°]", "Tl1": "6 F (4 at 2.75 and 2 at 2.92 Å) [TlF₆ octahedron, angles 87 to 93°]", "Tl2": "5 F (1 at 2.55, 2 at 2.74 and 2 at 2.95 Å) [1 more F at 3.08 Å]", "F1": "3 Tl (2 at 2.74 and 1 at 2.92 Å) and 3 Rb (1 at 2.79 and 2 at 2.85 Å)", "F2": "3 Tl (1 at 2.55 and 2 at 2.95 Å), 2 Rb at 2.80 Å and 1 Cs at 3.10 Å", "F3": "1 Rb at 2.73 Å, 2 Tl at 2.75 Å and 2 Cs at 2.92 Å"}, "shortest_distances_of_other_pairs_Å": {"Rb–Rb": 3.9, "Rb–Tl": 3.91, "Tl–Tl": 3.94, "Cs–Cs": 3.98}, "lowest_mixture_of_other_formulas": [{"formula": "TlF", "space_group": "Pbcm", "share_of_atoms": 0.444, "formation_energy_eV_per_atom": -1.882, "structure_is_from": "the Materials Project"}, {"formula": "RbF", "space_group": "Fm-3m", "share_of_atoms": 0.333, "formation_energy_eV_per_atom": -2.87, "structure_is_from": "the Materials Project"}, {"formula": "Cs3TlF4", "space_group": "R3m", "share_of_atoms": 0.222, "formation_energy_eV_per_atom": -2.619, "structure_is_by_analogy": true}], "energy_above_that_mixture_meV_per_atom": 34}, "structure": {"cell": {"a": 17.598, "b": 3.985, "c": 8.035, "beta": 103.01}, "sites": [["Cs", "2a", 0, 0, 0], ["Rb", "4i", 0.332, 0, 0.6539], ["Tl", "2c", 0, 0, 0.5], ["Tl", "4i", 0.3294, 0, 0.1661], ["F", "4i", 0.1701, 0, 0.6001], ["F", "4i", 0.1806, 0, 0.1083], ["F", "4i", 0.4913, 0, 0.7302]], "relaxed_in": "r²SCAN", "before_relaxation": {"source": "a calculated one from the Alexandria database", "space_group": "C2/m", "cell": {"a": 17.909, "b": 4.062, "c": 8.181, "beta": 103}, "sites": [["Cs", "2a", 0, 0, 0], ["Rb", "4i", 0.3323, 0, 0.6573], ["Tl", "2c", 0, 0, 0.5], ["Tl", "4i", 0.328, 0, 0.1683], ["F", "4i", 0.1696, 0, 0.5947], ["F", "4i", 0.1776, 0, 0.1036], ["F", "4i", 0.4923, 0, 0.7304]]}}, "notes_on_the_results": {"notes": ["Through its 6 F, Tl1 shares edges with 2 Tl, and corners with 4 Tl (Tl–F–Tl 92°). Through its 5 F, Tl2 shares edges with 4 Tl, and corners with 2 Tl (Tl–F–Tl 92°). That count leaves out Cs and Rb.", "No moments survive from a start with parallel spins.", "The band gap is indirect, from the zone-boundary point k = (0.5, 0.5, −0.5) to the zone-boundary point k = (1, 0, −0.5). The least direct gap lies at the zone-boundary point k = (0.5, 0.5, −0.5). Here k is in the reciprocal axes of the conventional cell."]}, "run_times": {"relaxation_and_ground_state": ["The learned potential PET-MAD, first guess at the structure, which DFT may not use (12 atoms): 12 s on 4 vCPUs (AMD EPYC).", "Our DFT code, r²SCAN single point, 3 runs (12 atoms): from 9 s (25 k-points) to 29 s (160 k-points) on 4 vCPUs (Intel Xeon), summing to 55 s.", "Our DFT code, r²SCAN relaxation (12 atoms, 36 k-points, 5 steps): 24 s on 4 vCPUs (Intel Xeon).", "Our DFT code, r²SCAN single point with band energies (12 atoms, 36 k-points, bands at 61 k-points): 12 s on 16 vCPUs (Intel Xeon).", "Our DFT code, r²SCAN single point with band energies (12 atoms, 36 k-points, bands at 20 k-points): 15 s on 4 vCPUs (Intel Xeon).", "Our DFT code, r²SCAN+SOC single point with band energies, 2 runs (12 atoms, 25 k-points): 8 s (bands at 11 k-points) and 13 s (with a search for the band edges over many further k-points) on 16 vCPUs (Intel Xeon).", "Together these used 16 vCPU-minutes."]}}